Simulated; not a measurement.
{"film": "amorphous TeO₂", "guest": "Hf", "charge": "+4", "method": "Plane-wave PAW DFT in our DFT code, at Γ, in fixed periodic cells with one added atom of the guest. Many starts were proposed by a learned potential, and r²SCAN found every structure here, with a cutoff of 330 eV, coarse grids and a held total spin. Energies are single points at those structures, with a free spin and the program's search for lower electronic states, in r²SCAN, r²SCAN+rVV10 and PBEsol at 570 eV, and in HSE06 and DD-PBE0 at 510 eV. (The cutoffs are smooth, and the program's warnings quote their upper ends, 10% higher.) Another method may prefer another site, spin or path than r²SCAN's. DD-PBE0 is PBE0 with 1/ε∞ of exact exchange, here 0.22. A full shell with a wide gap was tested for a magnetic state only in r²SCAN. There is no spin–orbit coupling, and no thermal or zero-point term. A cell's highest filled and lowest empty Kohn–Sham levels are given where they lie at the guest, shifted for its images, which can put them outside the gap.", "cells": "The film is modelled by 6 periodic cells, with no surface, which were chosen from 8 for a low energy and a wide gap. First the learned potential PET-MAD-S 1.6 quenched them from the melt at a median rate of about 50 K/ps, with springs to keep hot anions from pairing. r²SCAN, in an earlier build of our DFT code, then aged each by keeping whichever of over 100 local disturbances lowered it, and r²SCAN+rVV10 relaxed it to zero stress. This record uses 2 of them.", "check_against_measurements": "This film and charge haven't been checked. In the method's main check, which it missed, singly charged ions' barriers in SiO₂ and As₂Se₃ were about a quarter too low. Six looser comparisons were from 56% too low to 31% too high, and four disputed or doubtful measurements were missed by factors of 2 to 9.", "known_errors": "Cells' barriers scatter by a median 21% of their mean. A missed chain leaves a barrier too high, and a missed site too low. Searched twice as hard from another seed, 11 barriers under 2.8 eV moved by a mean of 7% (37% at worst). Higher ones are usually too high: 11 moved by a mean of 12% (39% at worst), mostly downwards. The RPA, at r²SCAN's structures, differed from 113 full shells' barriers by a mean of 4%, and VASP's r²SCAN from 14 barriers by 1%. In cells four times as large, 9 barriers at charge +1 moved by a mean of 1.4%, and 3 other saddles weren't found again. Real films have rarer and deeper traps, and other defects, than a few small cells do.", "film_alone": {"atoms_in_a_cell": {"O": 68, "Te": 34}, "density_g_per_cm3": 5.61, "r²SCAN_permittivity_at_Γ_as_a_median_of_three_cells": {"static": 24.56, "optical": 4.49}, "gap_at_Γ_eV": {"r²SCAN": 3.12, "r²SCAN+rVV10": 3.09, "PBEsol": 2.74, "HSE06": 3.91, "DD-PBE0": 4.42}}, "definitions": "A cell's barrier is the highest top on the lowest chain of hops found that takes the guest from its lowest site to a site at least 10 Å away, and counts from the lowest site. The search, in r²SCAN, pulled the guest from the low sites in many directions, ran elastic bands between some of them, converged the saddles that mattered, and relaxed to both sides of each. The other methods were run only at the first site and r²SCAN's one or two highest tops, so they can miss their own highest. It's that atom's own barrier, with no field and no other defect. The charge is the whole cell's, and the barrier has no correction for its images. The film's strain energy is that of its atoms as they stand, with the guest taken away, over the untouched film. Its lasting change compares the last site with the first, each emptied and relaxed. Two of the film's atoms count as bonded up to 0.33 Å over their covalent radii's sum, unless both are Si, Ge, B or P and they share two or more N, O or C neighbours. A bond is listed as broken or made only if their distance also changes by over 0.5 Å, and a metal's contacts with metals, Si or Ge aren't listed.", "this_charge's_mean_energy_over_the_stablest_at_mid-gap_eV": {"r²SCAN": 0.0, "HSE06": 0.0}, "mean_barrier_eV": {"r²SCAN": 4.15, "r²SCAN+rVV10": 4.15, "PBEsol": 3.55, "HSE06": 4.16, "DD-PBE0": 4.12}, "methods_spread_percent_of_r²SCAN's": 15, "methods_agree_on_the_cells'_order": true, "rates": {"about": "log₁₀ of the rate a second of such a move, from each method's mean barrier, with an assumed prefactor of 10¹³ a second, no field, and the film and the charge unchanged. An error of 0.2 eV is 1.5 powers of ten at 400 °C.", "100 °C": {"r²SCAN": -43.1, "r²SCAN+rVV10": -43.1, "PBEsol": -34.9, "HSE06": -43.2, "DD-PBE0": -42.6, "r²SCAN's_slowest_and_fastest_cells": [-47.6, -38.5]}, "400 °C": {"r²SCAN": -18.1, "r²SCAN+rVV10": -18.1, "PBEsol": -13.6, "HSE06": -18.1, "DD-PBE0": -17.8, "r²SCAN's_slowest_and_fastest_cells": [-20.6, -15.6]}}, "by_cell": {"cell 1": {"search": "4 paths that a learned potential proposed, 700 pulls (283 of them drawing together atoms of the film that had lost a bond) and 24 bands met 462 sites and 38 converged saddles, in 44,358 force calls, of which the last 7,741 gained little or nothing. It had gone on from a lower site that was found after it first ended.", "barrier_eV": {"r²SCAN": 3.81, "r²SCAN+rVV10": 3.81, "PBEsol": 3.19, "HSE06": 3.78, "DD-PBE0": 3.73}, "r²SCAN": {"lowest_site": {"film's_bonds_changed": {"broken": {"Te–O": 28}, "made": {"Te–O": 27}}, "neighbours_Å": "O 2.02, O 2.04, O 2.04, O 2.13, O 2.14, O 2.21", "guest's_Bader_charge_e": 2.71, "cell's_moment_μB": 0, "film's_strain_energy_eV": 6.37, "atoms_within_3.6_Å_of_the_guest_xyz": "O 1.12 -0.24 1.66; O -1.06 1.69 0.38; O 1.60 1.07 -0.68; O -1.64 -0.61 1.21; O -0.01 -2.11 -0.35; O -0.76 -0.30 -2.05; Te -1.07 -2.17 -1.90; Te -2.50 1.03 1.56; Te 0.34 -0.51 3.41; Te 3.40 0.80 -0.14; O -0.83 1.09 3.22"}, "highest_top": {"distance_from_the_lowest_site_Å": 2.7, "film's_bonds_changed_since_then": {"broken": {"Te–O": 13}, "made": {"Te–O": 12}}, "neighbours_Å": "O 1.93, O 2.02, O 2.06, O 2.10, O 2.16, O 2.70", "guest's_Bader_charge_e": 2.7, "cell's_moment_μB": 0, "film's_strain_energy_eV": 7.33, "atoms_within_3.6_Å_of_the_guest_xyz": "O 0.38 -0.14 -1.89; O 1.52 -1.24 0.50; O -1.13 -1.68 -0.34; O -1.75 1.15 -0.13; O 1.02 1.90 0.10; O -0.01 -0.96 2.52; Te 0.17 1.95 2.35; O 1.93 0.78 2.63; Te -3.38 -0.58 0.35; Te -0.34 -3.41 -0.61; Te 1.88 -1.91 2.22; Te -0.14 0.99 -3.40"}, "hops": [{"top_eV": 1.58, "neighbours_at_the_top_Å": "O 2.00, O 2.02, O 2.03, O 2.13, O 2.17, O 2.23", "next_site_eV": 0.14, "neighbours_there_Å": "O 2.02, O 2.13, O 2.15, O 2.15, O 2.17, O 2.20, O 2.22", "guest_moves_Å": 0.4, "film's_largest_move_Å": 4.2, "lesser_sites_passed": 1}, {"top_eV": 3.21, "top_is": "the highest point of a pull or a band, as no saddle converged", "neighbours_at_the_top_Å": "O 2.01, O 2.05, O 2.10, O 2.13, O 2.23, O 2.25, O 2.29", "next_site_eV": 1.55, "neighbours_there_Å": "O 1.98, O 2.03, O 2.08, O 2.15, O 2.17, O 2.32, O 2.34", "guest_moves_Å": 2.2, "film's_largest_move_Å": 1.9, "lesser_sites_passed": 4}, {"top_eV": 2.87, "top_is": "the highest point of a pull or a band, as no saddle converged", "neighbours_at_the_top_Å": "O 1.99, O 2.04, O 2.05, O 2.05, O 2.13, O 2.24", "next_site_eV": 1.61, "neighbours_there_Å": "O 1.99, O 2.03, O 2.06, O 2.06, O 2.11, O 2.25", "guest_moves_Å": 0.3, "film's_largest_move_Å": 1.1}, {"top_eV": 3.81, "neighbours_at_the_top_Å": "O 1.93, O 2.02, O 2.06, O 2.10, O 2.16, O 2.70", "next_site_eV": 2.41, "neighbours_there_Å": "O 1.92, O 2.02, O 2.07, O 2.08, O 2.19, Te 3.06", "guest_moves_Å": 1.3, "film's_largest_move_Å": 2.3, "lesser_sites_passed": 2}, {"top_eV": 3.63, "neighbours_at_the_top_Å": "O 1.98, O 2.11, O 2.11, O 2.16, O 2.16, O 2.40, Te 3.02, Te 3.12", "next_site_eV": 2.35, "neighbours_there_Å": "O 1.93, O 1.98, O 2.00, O 2.05, O 2.18", "guest_moves_Å": 2.6, "film's_largest_move_Å": 1.4, "lesser_sites_passed": 3}, {"top_eV": 3.63, "top_is": "the highest point of a pull or a band, as no saddle converged", "neighbours_at_the_top_Å": "O 1.95, O 1.96, O 2.10, O 2.11, O 2.11, O 2.96", "next_site_eV": 1.73, "neighbours_there_Å": "O 2.02, O 2.02, O 2.08, O 2.09, O 2.13, O 2.16", "guest_moves_Å": 4.2, "film's_largest_move_Å": 2.5, "lesser_sites_passed": 6}], "film's_bonds_changed_at_the_end": {"broken": {"Te–O": 13}, "made": {"Te–O": 13}}, "lasting_change_in_the_film_eV": 0.77}}, "cell 2": {"search": "926 pulls (428 of them drawing together atoms of the film that had lost a bond) and 16 bands met 682 sites and 20 converged saddles, in 64,115 force calls, of which the last 5,577 gained little or nothing.", "barrier_eV": {"r²SCAN": 4.48, "r²SCAN+rVV10": 4.48, "PBEsol": 3.92, "HSE06": 4.55, "DD-PBE0": 4.52}, "r²SCAN": {"lowest_site": {"film's_bonds_changed": {"broken": {"Te–O": 12}, "made": {"Te–O": 9}}, "neighbours_Å": "O 2.10, O 2.12, O 2.12, O 2.15, O 2.17, O 2.17, O 2.26", "guest's_Bader_charge_e": 2.82, "cell's_moment_μB": 0, "film's_strain_energy_eV": 7.04, "atoms_within_3.6_Å_of_the_guest_xyz": "O -0.69 1.60 1.17; O 0.54 -1.67 -1.18; O -1.12 0.57 -1.71; O 1.85 -0.53 0.96; O -1.92 -0.98 0.22; O 1.30 1.57 -0.77; O -0.35 -0.96 2.02; Te 1.43 -1.51 2.49; O 0.63 -3.30 1.12"}, "highest_top": {"distance_from_the_lowest_site_Å": 2.9, "film's_bonds_changed_since_then": {"broken": {"Te–O": 8}, "made": {"Te–O": 8}}, "neighbours_Å": "O 2.00, O 2.01, O 2.06, O 2.11, O 2.23, O 2.44", "guest's_Bader_charge_e": 2.72, "cell's_moment_μB": 0, "film's_strain_energy_eV": 9.87, "atoms_within_3.6_Å_of_the_guest_xyz": "O -0.38 0.23 1.95; O -1.96 -0.44 -0.16; O 1.89 -0.40 -0.69; O -0.03 1.13 -1.78; O -0.14 -1.56 -1.58; O 0.47 -2.11 1.12; Te 1.37 0.27 -2.73; Te -1.99 -1.41 -1.85; O 2.61 1.32 1.26; Te -1.83 1.31 2.42; O 0.05 3.16 1.03"}, "hops": [{"top_eV": 3.99, "top_is": "the highest point of a pull or a band, as no saddle converged", "neighbours_at_the_top_Å": "O 1.97, O 1.99, O 2.03, O 2.10, O 2.19, O 2.25", "next_site_eV": 0.2, "neighbours_there_Å": "O 2.04, O 2.08, O 2.11, O 2.12, O 2.22, O 2.27, O 2.41", "guest_moves_Å": 1.9, "film's_largest_move_Å": 3.5, "lesser_sites_passed": 6}, {"top_eV": 4.48, "top_is": "the highest point of a pull or a band, as no saddle converged", "neighbours_at_the_top_Å": "O 2.00, O 2.01, O 2.06, O 2.11, O 2.23, O 2.44", "next_site_eV": 0.84, "neighbours_there_Å": "O 2.06, O 2.07, O 2.08, O 2.12, O 2.27, O 2.30, O 2.33", "guest_moves_Å": 3.0, "film's_largest_move_Å": 2.3, "lesser_sites_passed": 4}, {"top_eV": 4.31, "top_is": "the highest point of a pull or a band, as no saddle converged", "neighbours_at_the_top_Å": "O 2.06, O 2.06, O 2.13, O 2.15, O 2.17, O 2.17", "next_site_eV": 1.98, "neighbours_there_Å": "O 2.02, O 2.10, O 2.13, O 2.15, O 2.19, O 2.28, O 2.60", "guest_moves_Å": 5.3, "film's_largest_move_Å": 3.9, "lesser_sites_passed": 6}, {"top_eV": 4.36, "top_is": "the highest point of a pull or a band, as no saddle converged", "neighbours_at_the_top_Å": "O 1.96, O 2.00, O 2.02, O 2.08, O 2.10", "next_site_eV": 1.05, "neighbours_there_Å": "O 2.04, O 2.05, O 2.07, O 2.08, O 2.09, O 2.14", "guest_moves_Å": 1.5, "film's_largest_move_Å": 3.1, "lesser_sites_passed": 1}, {"top_eV": 4.34, "top_is": "the highest point of a pull or a band, as no saddle converged", "neighbours_at_the_top_Å": "O 1.94, O 1.96, O 2.00, O 2.11, O 2.81", "next_site_eV": 1.33, "neighbours_there_Å": "O 2.02, O 2.04, O 2.06, O 2.12, O 2.18, O 2.22", "guest_moves_Å": 1.8, "film's_largest_move_Å": 2.6, "lesser_sites_passed": 3}, {"top_eV": 3.57, "neighbours_at_the_top_Å": "O 1.94, O 2.00, O 2.07, O 2.13, O 2.19, O 2.95", "next_site_eV": 2.53, "neighbours_there_Å": "O 1.95, O 1.99, O 2.07, O 2.07, O 2.08", "guest_moves_Å": 2.4, "film's_largest_move_Å": 1.3, "lesser_sites_passed": 1}], "film's_bonds_changed_at_the_end": {"broken": {"Te–O": 21}, "made": {"Te–O": 24}}, "lasting_change_in_the_film_eV": 0.85}}}, "doubts": ["Some of these results are doubtful; see the notes after them."], "notes_on_the_results": {"doubts": ["In cell 1 the guest leaves the film damaged, so a lower way probably exists, which may be a collective one.", "The highest top in cell 2 is the highest point of a pull or a band, as no saddle converged, so it's rough."]}, "run_times": ["further relaxations at one charge, in r²SCAN at the searches' cutoff, in our DFT code, 2 runs (103 atoms): 99 to 109 s each on one H100.", "a stretch of the search for hops, in r²SCAN at the searches' cutoff, in our DFT code, 8 runs (103 atoms): 314 to 4,221 s each on one H100.", "searches for saddles and their ends with a learned potential, and not DFT, 6 runs (103 atoms): 437 to 1,055 s each on one shared H100.", "saddles from proposed paths, in r²SCAN at the searches' cutoff, in our DFT code (103 atoms): 106 s on one H100.", "relaxations of the film with the guest taken out, in r²SCAN at the searches' cutoff, in our DFT code, 3 runs (102 atoms): 422 to 982 s each on 4 vCPUs (AMD EPYC 9755).", "single points in r²SCAN, with the search for lower states, in our DFT code, 9 runs (102 to 103 atoms): 168 to 833 s each on 8 vCPUs (AMD EPYC 9755).", "single points in r²SCAN, then r²SCAN+rVV10, then PBEsol, with the search for lower states, in our DFT code, 6 runs (103 atoms): 172 to 423 s each on 8 vCPUs (AMD EPYC 9755).", "single points in HSE06, then DD-PBE0, with the search for lower states, in our DFT code, 6 runs (103 atoms): 15 to 16 s each on one H100."]}